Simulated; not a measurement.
{"formula": "FeCr2Se4", "space_group": "C2/m", "property": "effective masses", "method": {"name": "r²SCAN without spin–orbit coupling or phonons, as the bare bands' conductivity masses, averaged over each edge's carriers at 300 K", "program": "The DFT code and BoltzTraP2 26.3.1", "known_error": "We have no test on magnets or on bands as narrow as its electrons', whose masses depend strongly on the functional, and whose real carriers often hop as small polarons."}, "notes": ["A carrier's mass is the harmonic mean over directions.", "The distance to the next band is the least at one k-point, among the states within 0.1 eV of the edge.", "The moments are held in their order, which a real crystal may have lost at 300 K. Another order, even of nearly the same energy, can halve or double a heavy mass.", "The remaining notes are on the crystal's structure and ground state.", "r²SCAN's large moments can open a gap in a chalcogenide or pnictide of Fe, Co or Ni that is really a metal, as FeSe is, though a real gap may also be over twice as wide.", "r²SCAN can choose the wrong magnetic order, or give one to a crystal that really has none."], "caution": "Some of these results are doubtful; see the notes after them.", "structure": {"cell": {"a": 13.467, "b": 3.65, "c": 6.291, "beta": 118.43}, "sites": [["Fe", "2a", 0, 0, 0], ["Cr", "4i", 0.2563, 0, 0.2374], ["Se", "4i", 0.1228, 0, 0.7908], ["Se", "4i", 0.3643, 0, 0.7029]], "relaxed_in": "r²SCAN", "starting_structure": "a calculated one from the Materials Project"}, "values": {"electron_mass_mₑ": 11, "electron_masses_by_direction_mₑ": {"along b": 5.3, "at 8° from the normal to the bc plane": 18, "at 8° from c": 33}, "electron_density_of_states_mass_mₑ": 12, "effective_density_of_conduction_states_at_300_K_per_cm3": 1e+21, "distance_to_the_next_conduction_band_of_its_spin_eV": 0.0, "hole_mass_mₑ": 1.4, "hole_masses_by_direction_mₑ": {"at 5° from the normal to the ab plane": 1.2, "along b": 1.4, "at 5° from a": 2.0}, "hole_density_of_states_mass_mₑ": 3.4, "effective_density_of_valence_states_at_300_K_per_cm3": 1.6e+20, "distance_to_the_next_valence_band_of_its_spin_eV": 0.03}, "ground_state": {"method": "r²SCAN", "program": "dft", "energy_above_hull_meV_per_atom": 23, "magnetic_order": "antiferromagnetic"}, "notes_on_the_results": {"notes": ["The gap of these bands, 0.44 eV, is well under HSE06's, 1.43, but HSE06 can overstate the gaps of such compounds, so either may be the nearer.", "The real crystal may be a metal, without these band edges.", "The magnetic cell is twice as large as the crystal's primitive cell. That folds the bands, so the next band can be the same one, brought from another wavevector.", "The remaining notes are on the crystal's structure and ground state.", "Against the structure on which the magnetic orders were first compared, the lowest one's relaxation strains the crystal by up to 2.0% and shifts atoms by up to 0.06 Å."]}, "run_times": {"this_property": ["r²SCAN single point with band energies, 7 runs (14 atoms, 180 k-points, spin-polarised): from 22 s (bands at 58 k-points) to 65 s (bands at 320 k-points) on 16 vCPUs (AMD EPYC), summing to 5.4 min.", "BoltzTraP2, band interpolation and Boltzmann transport (14 atoms, 12 bands, 635 irreducible k-points): 39 s on 4 vCPUs (AMD EPYC).", "Together these used 89 vCPU-minutes."]}}